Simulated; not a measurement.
{"formula": "HfSiO4", "space_group": "I4_1/amd", "property": "a dopant's or impurity's charge states, levels and formation energy", "of": {"defect": "Au on Hf's site"}, "series": ["Guests on Hf's site in HfSiO4 (I4_1/amd)", "Au on Hf's site in different crystals"], "results": {"r²SCAN": {"method": {"name": "r²SCAN supercell at one k-point, searched from several starting structures in PBEsol, corrected for its size, and set against HSE06's band edges", "program": "VASP 6.6.1 for the supercells and the alignment of the band edges, and our DFT code for the host's permittivities, gap in HSE06 and competing phases, with our own scripts for the search, the relaxations and the size correction", "known_error": "As it's run here, against 33 measured levels of 4d and 5d metals on a site (21 in Si or Ge), this method was 0.18 eV off on average, or 14% of the gap (35% at worst), and mostly too high, where guessing mid-gap is 26% off. Any that it didn't find in the gap (5) count as at its edge. That passed our mark. The tests of the method as it's run here weren't blind: the calculation, and our rules for which values count, were refined after results on those cases had been seen, though nothing was fitted to them. Formation energies were checked only for 8 interstitial 3d metals in Si, and were 0.43 eV (16%) from measured ones on average, and mostly too low.", "formation_energies": "They are VASP's, all lowered by 0.13 eV, which is our DFT code's difference from it on single points at a charge of −2, each with its own elements. That is because VASP's PAW files here are lighter. At a charge of +3 the shifted energy still lies about 0.32 eV above our DFT code's."}, "values": {"host_band_gap_in_HSE06_eV": 7.25, "stable_charges": [3, 1, 0, -1, -2, -3], "transition_levels": [{"charges": "+3/+1", "above_valence_band_eV": 0.15, "below_conduction_band_eV": 7.09}, {"charges": "+1/0", "above_valence_band_eV": 0.89, "below_conduction_band_eV": 6.35}, {"charges": "0/-1", "above_valence_band_eV": 1.81, "below_conduction_band_eV": 5.44}, {"charges": "-1/-2", "above_valence_band_eV": 2.89, "below_conduction_band_eV": 4.35}, {"charges": "-2/-3", "above_valence_band_eV": 4.91, "below_conduction_band_eV": 2.33}], "formation_energy_with_fermi_level_at_valence_band_top_eV": {"+3": 4.62, "+2": 4.99, "+1": 4.93, "0": 5.82, "-1": 7.63, "-2": 10.52, "-3": 15.43}, "formation_energy_with_fermi_level_in_mid_gap_eV": 3.28, "growth_for_these_energies": {"favours_the_defect": "most", "chemical_potentials_from_elements_at_0_K_eV": {"Au": 0.0, "Hf": -9.45}, "in_equilibrium_with": ["elemental Au", "O₂ gas at 1000 K and 1 bar", "solid SiO₂ from the Materials Project"]}, "unpaired_electrons": {"+3": 0, "+1": 0, "0": 1, "-1": 0, "-2": 1, "-3": 0}, "capture_of_a_carrier": {"charge_before": -1, "captures": "electron", "zero_phonon_line_eV": 4.35, "relaxation_energy_eV": 1.04, "mean_phonon_energy_meV": 87, "huang_rhys_factor": 11.9, "classical_barrier_to_nonradiative_capture_eV": 2.65, "emission_peak_if_radiative_eV": 3.31, "emission_width_at_300_K_eV": 0.73}, "further_charges_may_be_stable": true}, "bader_charges": {"method": "Bader's partition of r²SCAN's density in our DFT code, on VASP's structures and spins, in units of e. They are usually much smaller than formal charges.", "by_the_cell's_charge": {"+3": {"guest": 1.77, "atom_that_it_replaces": 2.81, "nearest_neighbours": [{"element": "O", "count": 6, "mean_charge": -1.16, "in_the_perfect_crystal": -1.53}]}, "+1": {"guest": 1.74, "atom_that_it_replaces": 2.81, "nearest_neighbours": [{"element": "O", "count": 6, "mean_charge": -1.28, "in_the_perfect_crystal": -1.53}]}, "0": {"guest": 1.59, "atom_that_it_replaces": 2.81, "nearest_neighbours": [{"element": "O", "count": 6, "mean_charge": -1.35, "in_the_perfect_crystal": -1.53}]}, "−1": {"guest": 1.41, "atom_that_it_replaces": 2.81, "nearest_neighbours": [{"element": "O", "count": 6, "mean_charge": -1.42, "in_the_perfect_crystal": -1.53}]}, "−2": {"guest": 1.13, "atom_that_it_replaces": 2.81, "nearest_neighbours": [{"element": "O", "count": 8, "mean_charge": -1.5, "in_the_perfect_crystal": -1.53}]}, "−3": {"guest": 0.63, "atom_that_it_replaces": 2.81, "nearest_neighbours": [{"element": "O", "count": 8, "mean_charge": -1.52, "in_the_perfect_crystal": -1.53}]}}}, "second_code": {"method": "Our DFT code repeated the stable states in r²SCAN as single points on VASP's structures and spins, with its own PAW files and its own energies of the elements. It then searched each for a lower electronic state, with the spin free and the atoms held. The structures, the band edges, any change in a larger supercell and any hydrogen-like estimate are taken from the first calculation, so those aren't checked.", "levels_above_valence_band": {"(+3/+1)": {"VASP_eV": 0.15, "dft_eV": 0.22, "difference_as_percent_of_the_gap": 0.9}, "(+1/0)": {"VASP_eV": 0.89, "dft_eV": 0.95, "difference_as_percent_of_the_gap": 0.8}, "(0/−1)": {"VASP_eV": 1.81, "dft_eV": 1.87, "difference_as_percent_of_the_gap": 0.8}, "(−1/−2)": {"VASP_eV": 2.89, "dft_eV": 2.97, "difference_as_percent_of_the_gap": 1.0}, "(−2/−3)": {"VASP_eV": 4.91, "dft_eV": 4.98, "difference_as_percent_of_the_gap": 1.0}}, "formation_energy_from_the_elements_in_mid_gap": {"VASP_eV": 12.85, "dft_eV": 12.73, "difference_as_percent": -1.0}, "search_by_charge": {"+3": "It found no state more than 0.05 eV lower.", "+1": "It found no state more than 0.05 eV lower.", "0": "It found no state more than 0.05 eV lower.", "−1": "It found no state more than 0.05 eV lower.", "−2": "It found no state more than 0.05 eV lower.", "−3": "It found no state more than 0.05 eV lower."}}, "g0w0": {"method": "Our DFT code ran G₀W₀ from r²SCAN, without spin–orbit coupling, on the host's own cell, with a k-mesh of 3×3×3, and on the defect's closed shells, with the supercell's 96 sites and one k-point. A closed shell's quasiparticle gives the level with the atoms held, and our own code corrects that for the cell's size, taking its charge as a point. VASP's energy of the relaxation that follows is added where an electron leaves, and subtracted where one arrives. A level that takes several electrons at once is the mean of its steps. These levels weren't converged in the cell's size or checked against measurements, and a d or f level can depend strongly on the functional from which G₀W₀ starts.", "host's_gap_eV": 8.12, "levels": {"(+3/+1)": {"r²SCAN's_level_as_percent_of_HSE06's_gap": 2, "no_value_in_G₀W₀": "Some of the charge went to a band."}, "(+1/0)": {"r²SCAN's_level_as_percent_of_HSE06's_gap": 12, "G₀W₀'s_level_above_its_valence_band_eV": 0.95, "as_percent_of_its_gap": 12, "steps": [{"from_charge": 1, "to_charge": 0, "G₀W₀'s_level_with_the_atoms_held_eV": 1.7, "r²SCAN's_relaxation_energy_eV": 0.75}]}, "(0/−1)": {"r²SCAN's_level_as_percent_of_HSE06's_gap": 25, "doubt": "Our DFT code warned of this quasiparticle, or it mixes several of r²SCAN's orbitals.", "G₀W₀'s_level_above_its_valence_band_eV": 1.86, "as_percent_of_its_gap": 23, "steps": [{"from_charge": -1, "to_charge": 0, "G₀W₀'s_level_with_the_atoms_held_eV": 0.96, "r²SCAN's_relaxation_energy_eV": 0.9}]}, "(−1/−2)": {"r²SCAN's_level_as_percent_of_HSE06's_gap": 40, "G₀W₀'s_level_above_its_valence_band_eV": 2.98, "as_percent_of_its_gap": 37, "steps": [{"from_charge": -1, "to_charge": -2, "G₀W₀'s_level_with_the_atoms_held_eV": 4.02, "r²SCAN's_relaxation_energy_eV": 1.04}]}, "(−2/−3)": {"r²SCAN's_level_as_percent_of_HSE06's_gap": 68, "G₀W₀'s_level_above_its_valence_band_eV": 5.38, "as_percent_of_its_gap": 66, "steps": [{"from_charge": -3, "to_charge": -2, "G₀W₀'s_level_with_the_atoms_held_eV": 4.41, "r²SCAN's_relaxation_energy_eV": 0.96}]}}}}, "HSE06": {"method": {"name": "HSE06 supercell at one k-point, with the atoms relaxed from where r²SCAN left them after a search in PBEsol, and corrected for its size", "program": "Our DFT code, after the semilocal runs in VASP 6.6.1, with our own scripts for the search, the relaxations and the size correction", "known_error": "As it's run here, against 33 measured levels of 4d and 5d metals on a site (21 in Si or Ge), this method was 0.12 eV off on average, or 10% of the gap (32% at worst), and mostly too high, where guessing mid-gap is 26% off. Any that it didn't find in the gap (6) count as at its edge. That passed our mark. The tests of the method as it's run here weren't blind: the calculation, and our rules for which values count, were refined after results on those cases had been seen, though nothing was fitted to them."}, "values": {"host_band_gap_eV": 7.25, "stable_charges": [3, 2, 1, 0, -1, -2, -3], "transition_levels": [{"charges": "+3/+2", "above_valence_band_eV": 0.2, "below_conduction_band_eV": 7.05}, {"charges": "+2/+1", "above_valence_band_eV": 0.53, "below_conduction_band_eV": 6.71}, {"charges": "+1/0", "above_valence_band_eV": 0.7, "below_conduction_band_eV": 6.55}, {"charges": "0/-1", "above_valence_band_eV": 1.62, "below_conduction_band_eV": 5.62}, {"charges": "-1/-2", "above_valence_band_eV": 2.8, "below_conduction_band_eV": 4.45}, {"charges": "-2/-3", "above_valence_band_eV": 4.89, "below_conduction_band_eV": 2.36}], "capture_of_a_carrier": {"charge_before": -1, "captures": "electron", "zero_phonon_line_eV": 4.45, "relaxation_energy_eV": 1.25, "mean_phonon_energy_meV": 89, "huang_rhys_factor": 14.0, "classical_barrier_to_nonradiative_capture_eV": 2.06, "emission_peak_if_radiative_eV": 3.2, "emission_width_at_300_K_eV": 0.81}, "further_charges_may_be_stable": true}}, "DD-RSH-CAM": {"method": {"name": "DD-RSH-CAM supercell at one k-point, with the atoms relaxed from where r²SCAN left them after a search in PBEsol, and corrected for its size", "program": "Our DFT code, after the semilocal runs in VASP 6.6.1, with our own scripts for the search, the relaxations and the size correction", "known_error": "As it's run here, against 31 measured levels of 4d and 5d metals on a site (21 in Si or Ge), this method was 0.17 eV off on average, or 13% of the gap (32% at worst), and mostly too high, where guessing mid-gap is 25% off. Any that it didn't find in the gap (6) count as at its edge. That passed our mark. It gave no value for 2 more. The tests of the method as it's run here weren't blind: the calculation, and our rules for which values count, were refined after results on those cases had been seen, though nothing was fitted to them."}, "values": {"host_band_gap_eV": 8.89, "stable_charges": [3, 2, 0, -1, -2, -3], "further_charges_may_be_stable": true, "transition_levels": [{"charges": "+3/+2", "above_valence_band_eV": 0.86, "below_conduction_band_eV": 8.03}, {"charges": "+2/0", "above_valence_band_eV": 1.74, "below_conduction_band_eV": 7.15}, {"charges": "0/-1", "above_valence_band_eV": 2.48, "below_conduction_band_eV": 6.42}, {"charges": "-1/-2", "above_valence_band_eV": 3.3, "below_conduction_band_eV": 5.59}, {"charges": "-2/-3", "above_valence_band_eV": 5.69, "below_conduction_band_eV": 3.2}], "capture_of_a_carrier": {"charge_before": -1, "captures": "electron", "zero_phonon_line_eV": 5.59, "relaxation_energy_eV": 1.33, "mean_phonon_energy_meV": 89, "huang_rhys_factor": 15.0, "classical_barrier_to_nonradiative_capture_eV": 3.41, "emission_peak_if_radiative_eV": 4.26, "emission_width_at_300_K_eV": 0.83}}}}, "agreement": "The functionals r²SCAN, HSE06 and DD-RSH-CAM agree that this defect can turn positive (a donor level) or negative (an acceptor level), but not on its charges: in r²SCAN it is stable at a charge of +3, +1, 0, −1, −2 and −3; in HSE06 at +3, +2, +1, 0, −1, −2 and −3; in DD-RSH-CAM at +3, +2, 0, −1, −2 and −3. A level counts here however deep it is, and needn't dope the crystal. Further charges may be stable in each. Of the levels that can be compared, (+3/+2) differs most: HSE06 and DD-RSH-CAM put it 3% and 10% of the way up their gaps, and differ by 7% of the gap. These results aren't independent: the hybrids start from r²SCAN's structures and spins, or from each other's, and try no other charge, and r²SCAN takes HSE06's band edges.", "formation_energy_from_the_elements_in_mid_gap": {"about": "The guest comes from its element at 0 K, and any atom that it replaces returns to its own, so no compound limits their chemical potentials. The Fermi level is in the middle of HSE06's gap, and each method has its own lowest charge there. The elements have r²SCAN's structures and magnetic orders in each method, but for weak moments and moves worth under 0.05 eV, and any change that r²SCAN found in a larger supercell is added in each. Unless it's noted otherwise, the r²SCAN and rev-vdW-DF2 values are VASP's, shifted by our DFT code's difference from it on single points in r²SCAN. The HSE06 value comes from the same code and supercells as its levels, with no dispersion forces. The rev-vdW-DF2 value comes from single points in VASP on r²SCAN's structures and spins, at each charge within 0.5 eV of the lowest in r²SCAN. HSE06's and rev-vdW-DF2's formation energies haven't been checked against measurements. HSE06's value rests on elemental Hf, and a hybrid is poorly suited to a metal with partly filled d bands.", "r²SCAN": {"program": "VASP, shifted towards our DFT code", "charge": -2, "energy_eV": 12.73}, "HSE06": {"program": "our DFT code", "charge": -2, "energy_eV": 12.77, "by_charge_with_fermi_level_at_valence_band_top_eV": {"+3": 14.17, "+2": 14.37, "+1": 14.9, "0": 15.59, "−1": 17.21, "−2": 20.01, "−3": 24.9}}, "rev-vdW-DF2": {"program": "VASP, shifted towards our DFT code", "charge": -2, "energy_eV": 12.4}, "agreement": {"on_the_sign": "they agree", "spread_eV": 0.37, "spread_as_percent_of_the_mean_size": 3}}, "explaining_quantities": {"about": "These are for the first supercell, and the charges that came out stable, except those whose energy is only an estimate. Each functional relaxes from the last one's structure, and stops once it's predicted to gain under 8 meV more (16 in r²SCAN, after its first step), so distances may be a few hundredths of an Å off its own minimum, or still the last one's. One k-point can split bonds that should be equal, by as much as 6% for a soft centre in a narrow gap, and so a splitting of that size doesn't show a real distortion. A guest's move off its site may be false too. Orbitals are Kohn–Sham ones at the supercell's one k-point, which misses the band edges, and count from that functional's own valence-band top with no correction for the cell's charge, so they aren't transition levels. The nearest atoms needn't all be bonded.", "host_band_edges_on_r²SCAN's_structure_with_the_mean_potentials_aligned": {"r²SCAN": {"valence_band_top_eV": 0.0, "conduction_band_bottom_eV": 5.95}, "HSE06": {"valence_band_top_eV": -0.82, "conduction_band_bottom_eV": 6.43}}, "host_static_permittivity_in_r²SCAN_principal_values": [11.6, 11.6, 11.6], "r²SCAN": {"moments_and_shares": "within VASP's atomic spheres", "nearest_atoms_of_the_replaced_atom_Å": {"O": [2.11, 2.11, 2.11, 2.11, 2.26, 2.26, 2.26, 2.26]}, "by_charge": {"+3": {"nearest_atoms_Å": {"O": [1.98, 2.02, 2.02, 2.03, 2.06, 2.14, 2.76], "Si": [2.7]}, "guest_off_its_site_Å": 0.43, "largest_move_of_a_host_atom_Å": 1.03, "the_cell's_moment_μB": 0, "highest_filled_orbital": {"eV": -0.04, "percent_on_the_guest": 0}, "lowest_empty_orbital": {"eV": 0.5, "percent_on_the_guest": 40}}, "+1": {"nearest_atoms_Å": {"O": [2.02, 2.02, 2.04, 2.04, 2.16, 2.17, 2.8], "Si": [2.73]}, "guest_off_its_site_Å": 0.41, "largest_move_of_a_host_atom_Å": 0.19, "the_cell's_moment_μB": 0, "highest_filled_orbital": {"eV": 0.12, "percent_on_the_guest": 0}, "lowest_empty_orbital": {"eV": 0.33, "percent_on_the_guest": 36}}, "0": {"nearest_atoms_Å": {"O": [2.02, 2.02, 2.16, 2.17, 2.2, 2.21, 2.75, 2.75]}, "guest_off_its_site_Å": 0.33, "largest_move_of_a_host_atom_Å": 0.21, "the_cell's_moment_μB": 1, "moment_on_the_guest_μB": 0.36, "highest_filled_orbital": {"eV": 0.13, "percent_on_the_guest": 2}, "lowest_empty_orbital": {"eV": 1.03, "percent_on_the_guest": 42}}, "-1": {"nearest_atoms_Å": {"O": [2.05, 2.06, 2.12, 2.12, 2.49, 2.49, 2.61, 2.61]}, "guest_off_its_site_Å": 0.07, "largest_move_of_a_host_atom_Å": 0.3, "the_cell's_moment_μB": 0, "highest_filled_orbital": {"eV": 0.65, "percent_on_the_guest": 47}, "lowest_empty_orbital": {"eV": 1.75, "percent_on_the_guest": 54}}, "-2": {"nearest_atoms_Å": {"O": [2.18, 2.18, 2.19, 2.19, 2.56, 2.57, 2.57, 2.58]}, "guest_off_its_site_Å": 0.01, "largest_move_of_a_host_atom_Å": 0.31, "the_cell's_moment_μB": 1, "moment_on_the_guest_μB": 0.65, "highest_filled_orbital": {"eV": 1.65, "percent_on_the_guest": 56}, "lowest_empty_orbital": {"eV": 3.04, "percent_on_the_guest": 68}}, "-3": {"nearest_atoms_Å": {"O": [2.27, 2.29, 2.29, 2.29, 2.61, 2.61, 2.62, 2.62]}, "guest_off_its_site_Å": 0.02, "largest_move_of_a_host_atom_Å": 0.36, "the_cell's_moment_μB": 0, "highest_filled_orbital": {"eV": 3.84, "percent_on_the_guest": 78}, "lowest_empty_orbital": {"eV": 5.92, "percent_on_the_guest": 0}}}}, "HSE06": {"moments_and_shares": "Hirshfeld's and Voronoi's, in our DFT code", "nearest_atoms_of_the_replaced_atom_Å": {"O": [2.12, 2.12, 2.12, 2.12, 2.26, 2.26, 2.26, 2.26]}, "by_charge": {"+3": {"nearest_atoms_Å": {"O": [1.93, 1.98, 1.99, 2.0, 2.03, 2.09, 2.73], "Si": [2.69]}, "guest_off_its_site_Å": 0.44, "largest_move_of_a_host_atom_Å": 1.06, "the_cell's_moment_μB": 0, "highest_filled_orbital": {"eV": -0.03, "percent_on_the_guest": 0}, "lowest_empty_orbital": {"eV": 1.88, "percent_on_the_guest": 38}}, "+2": {"nearest_atoms_Å": {"O": [1.99, 2.02, 2.02, 2.02, 2.13, 2.37, 2.79], "Si": [2.71]}, "guest_off_its_site_Å": 0.45, "largest_move_of_a_host_atom_Å": 0.95, "the_cell's_moment_μB": 1, "moment_on_the_guest_μB": 0.4, "highest_filled_orbital": {"eV": 0.06, "percent_on_the_guest": 19}, "lowest_empty_orbital": {"eV": 2.34, "percent_on_the_guest": 39}}, "+1": {"nearest_atoms_Å": {"O": [1.97, 1.98, 1.99, 1.99, 2.13, 2.14, 2.84], "Si": [2.7]}, "guest_off_its_site_Å": 0.44, "largest_move_of_a_host_atom_Å": 0.19, "the_cell's_moment_μB": 0, "highest_filled_orbital": {"eV": 0.17, "percent_on_the_guest": 0}, "lowest_empty_orbital": {"eV": 1.6, "percent_on_the_guest": 37}}, "0": {"nearest_atoms_Å": {"O": [2.0, 2.0, 2.12, 2.13, 2.19, 2.2, 2.77], "Si": [2.76]}, "guest_off_its_site_Å": 0.35, "largest_move_of_a_host_atom_Å": 0.21, "the_cell's_moment_μB": 1, "moment_on_the_guest_μB": 0.38, "highest_filled_orbital": {"eV": 0.18, "percent_on_the_guest": 25}, "lowest_empty_orbital": {"eV": 2.26, "percent_on_the_guest": 39}}, "-1": {"nearest_atoms_Å": {"O": [2.02, 2.03, 2.11, 2.11, 2.47, 2.47, 2.62, 2.62]}, "guest_off_its_site_Å": 0.09, "largest_move_of_a_host_atom_Å": 0.29, "the_cell's_moment_μB": 0, "highest_filled_orbital": {"eV": 0.6, "percent_on_the_guest": 36}, "lowest_empty_orbital": {"eV": 3.25, "percent_on_the_guest": 50}}, "-2": {"nearest_atoms_Å": {"O": [2.17, 2.17, 2.18, 2.18, 2.56, 2.55, 2.56, 2.56]}, "guest_off_its_site_Å": 0.0, "largest_move_of_a_host_atom_Å": 0.3, "the_cell's_moment_μB": 1, "moment_on_the_guest_μB": 0.67, "highest_filled_orbital": {"eV": 1.69, "percent_on_the_guest": 48}, "lowest_empty_orbital": {"eV": 4.62, "percent_on_the_guest": 64}}, "-3": {"nearest_atoms_Å": {"O": [2.27, 2.28, 2.28, 2.28, 2.6, 2.6, 2.6, 2.6]}, "guest_off_its_site_Å": 0.01, "largest_move_of_a_host_atom_Å": 0.34, "the_cell's_moment_μB": 0, "highest_filled_orbital": {"eV": 3.85, "percent_on_the_guest": 69}, "lowest_empty_orbital": {"eV": 7.2, "percent_on_the_guest": 0}}}}, "DD-RSH-CAM": {"moments_and_shares": "Hirshfeld's and Voronoi's, in our DFT code", "nearest_atoms_of_the_replaced_atom_Å": {"O": [2.13, 2.13, 2.13, 2.13, 2.26, 2.26, 2.26, 2.26]}, "by_charge": {"+3": {"nearest_atoms_Å": {"O": [1.89, 1.95, 1.98, 1.98, 2.02, 2.08, 2.72], "Si": [2.67]}, "guest_off_its_site_Å": 0.47, "largest_move_of_a_host_atom_Å": 1.1, "the_cell's_moment_μB": 0, "highest_filled_orbital": {"eV": -0.01, "percent_on_the_guest": 0}, "lowest_empty_orbital": {"eV": 3.65, "percent_on_the_guest": 40}}, "+2": {"nearest_atoms_Å": {"O": [1.99, 2.0, 2.0, 2.01, 2.13, 2.41, 2.8], "Si": [2.71]}, "guest_off_its_site_Å": 0.47, "largest_move_of_a_host_atom_Å": 0.96, "the_cell's_moment_μB": 1, "moment_on_the_guest_μB": 0.35, "highest_filled_orbital": {"eV": 0.0, "percent_on_the_guest": 3}, "lowest_empty_orbital": {"eV": 4.12, "percent_on_the_guest": 35}}, "0": {"nearest_atoms_Å": {"O": [1.99, 1.99, 2.1, 2.11, 2.22, 2.23, 2.78], "Si": [2.75]}, "guest_off_its_site_Å": 0.37, "largest_move_of_a_host_atom_Å": 0.2, "the_cell's_moment_μB": 1, "moment_on_the_guest_μB": 0.35, "highest_filled_orbital": {"eV": 0.18, "percent_on_the_guest": 1}, "lowest_empty_orbital": {"eV": 3.95, "percent_on_the_guest": 37}}, "-1": {"nearest_atoms_Å": {"O": [2.02, 2.03, 2.13, 2.13, 2.45, 2.45, 2.64, 2.64]}, "guest_off_its_site_Å": 0.11, "largest_move_of_a_host_atom_Å": 0.29, "the_cell's_moment_μB": 0, "highest_filled_orbital": {"eV": 0.54, "percent_on_the_guest": 19}, "lowest_empty_orbital": {"eV": 4.72, "percent_on_the_guest": 52}}, "-2": {"nearest_atoms_Å": {"O": [2.19, 2.19, 2.19, 2.19, 2.54, 2.54, 2.55, 2.55]}, "guest_off_its_site_Å": 0.0, "largest_move_of_a_host_atom_Å": 0.29, "the_cell's_moment_μB": 1, "moment_on_the_guest_μB": 0.71, "highest_filled_orbital": {"eV": 1.32, "percent_on_the_guest": 50}, "lowest_empty_orbital": {"eV": 6.46, "percent_on_the_guest": 67}}, "-3": {"nearest_atoms_Å": {"O": [2.3, 2.31, 2.31, 2.31, 2.59, 2.59, 2.59, 2.59]}, "guest_off_its_site_Å": 0.01, "largest_move_of_a_host_atom_Å": 0.33, "the_cell's_moment_μB": 0, "highest_filled_orbital": {"eV": 3.6, "percent_on_the_guest": 69}, "lowest_empty_orbital": {"eV": 8.82, "percent_on_the_guest": 0}}}}}, "structure": {"host": {"relaxed_in": "r²SCAN", "relaxed_by": "our DFT code", "origin_choice": 2, "cell": {"a": 6.581, "c": 5.971}, "sites": [["Hf", "4a", 0, 0.75, 0.125], ["Si", "4b", 0, 0.25, 0.375], ["O", "16h", 0, 0.0654, 0.1948]], "starting_structure": "a measured one from the Crystallography Open Database"}, "defect_in_r²SCAN": {"supercell_vectors_Å": [[6.581, -6.581, 5.971], [6.581, 6.581, 5.971], [-6.581, -6.581, 5.971]], "the_16_nearest_atoms_from_the_guest_by_charge_Å": {"+3": [["O", -1.1, -0.07, 1.64], ["O", 1.37, 0.0, 1.49], ["O", 0.11, -2.02, -0.01], ["O", 0.02, 2.03, -0.03], ["O", -1.91, 0.03, -0.78], ["O", 1.52, 0.45, -1.45], ["Si", 0.2, -0.02, 2.69], ["O", 0.66, 1.12, -2.43], ["O", 0.01, -1.37, -2.49], ["Hf", -3.25, 0.01, 1.11], ["Si", 0.12, -3.26, 1.11], ["Si", 0.09, 3.27, 1.1], ["Si", 0.18, -0.19, -3.49], ["Si", -3.11, -0.01, -1.93], ["Hf", 3.57, 0.01, 1.21], ["O", -3.14, -2.05, 0.66]], "+1": [["O", 2.02, 0.0, -0.01], ["O", -2.02, 0.0, -0.01], ["O", 0.0, -1.23, -1.63], ["O", 0.0, 1.24, -1.62], ["O", 0.0, -2.02, 0.77], ["O", 0.0, 2.04, 0.76], ["Si", 0.0, 0.01, -2.73], ["O", -1.31, 0.01, 2.48], ["O", 1.31, 0.01, 2.48], ["Si", 0.0, 0.01, 3.38], ["Si", 3.27, 0.01, -1.12], ["Si", -3.27, 0.01, -1.12], ["Hf", 0.0, -3.37, -1.1], ["Hf", 0.0, 3.38, -1.1], ["Si", 0.0, -3.21, 1.91], ["Si", 0.0, 3.22, 1.91]], "0": [["O", 2.02, 0.0, -0.06], ["O", -2.02, 0.0, -0.06], ["O", 0.0, 1.27, -1.75], ["O", 0.0, -1.27, -1.76], ["O", 0.0, -2.09, 0.67], ["O", 0.0, 2.1, 0.67], ["O", -1.32, 0.0, 2.42], ["O", 1.32, 0.0, 2.42], ["Si", 0.0, 0.0, -2.79], ["Si", 0.0, 0.0, 3.32], ["Si", 3.25, 0.0, -1.18], ["Si", -3.25, 0.0, -1.18], ["Hf", 0.0, -3.34, -1.17], ["Hf", 0.0, 3.35, -1.17], ["Si", 0.0, -3.25, 1.82], ["Si", 0.0, 3.26, 1.82]], "-1": [["O", 2.04, 0.0, -0.24], ["O", -2.04, 0.0, -0.23], ["O", 0.0, 2.09, 0.38], ["O", 0.0, -2.09, 0.38], ["O", 0.0, -1.34, -2.1], ["O", 0.0, 1.33, -2.11], ["O", 1.34, 0.0, 2.25], ["O", -1.34, 0.0, 2.24], ["Si", 0.0, 0.0, -2.99], ["Si", 0.0, 0.0, 3.12], ["Si", 3.22, 0.0, -1.4], ["Si", -3.22, 0.0, -1.4], ["Hf", 0.0, 3.28, -1.46], ["Hf", 0.0, -3.28, -1.46], ["Si", 0.0, 3.24, 1.55], ["Si", 0.0, -3.25, 1.55]], "-2": [["O", 2.16, 0.0, -0.33], ["O", -2.16, 0.0, -0.33], ["O", 0.0, -2.16, 0.34], ["O", 0.0, 2.16, 0.34], ["O", 0.0, -1.35, -2.18], ["O", 0.0, 1.35, -2.18], ["O", 1.35, 0.0, 2.19], ["O", -1.35, 0.0, 2.19], ["Si", 0.0, 0.0, -3.03], ["Si", 0.0, 0.0, 3.05], ["Hf", 0.0, -3.26, -1.5], ["Hf", 0.0, 3.26, -1.5], ["Hf", 3.26, 0.0, 1.51], ["Hf", -3.26, 0.0, 1.52], ["Si", 3.29, 0.0, -1.48], ["Si", -3.29, 0.0, -1.47]], "-3": [["O", 0.0, -2.25, 0.33], ["O", 0.0, 2.26, 0.34], ["O", 2.26, 0.03, -0.36], ["O", -2.26, 0.03, -0.36], ["O", 1.38, 0.02, 2.22], ["O", -1.38, 0.02, 2.22], ["O", 0.0, -1.36, -2.23], ["O", 0.0, 1.38, -2.22], ["Si", 0.0, 0.01, 3.01], ["Si", 0.0, 0.01, -3.04], ["Hf", 3.24, 0.02, 1.47], ["Hf", 0.0, -3.23, -1.5], ["Hf", -3.24, 0.02, 1.47], ["Hf", 0.0, 3.25, -1.49], ["Si", 0.0, -3.34, 1.49], ["Si", 0.0, 3.36, 1.49]]}}}, "notes": {"on all the methods": ["Charges from +3 to −3 were calculated, in a supercell of 96 atoms whose images lie 11.1 Å apart. There, at one mean-value k-point, away from Γ, VASP relaxed 100 defect structures with PBEsol, and then, with r²SCAN, the best at each charge that the defect held. A relaxation stops, often at its first step in the second functional, once it is predicted to gain under 4 meV more in the first or 8 meV in the second (16 after its first step), and that gain is counted. One that runs out of steps may have up to 50 meV left. The size correction (after Kumagai and Oba) uses a static permittivity of 11.6. Of the structures in PBEsol, 60 began from random distortions, at charges of +3, +2, +1, 0, −1, −2 and −3, and 22 of these came to no usable end. Where PBEsol left other forms near the best there, the lowest few were relaxed in r²SCAN too. Last, six in PBEsol began from the best structure of a nearby charge. That stage found no clearly lower state that is counted.", "With r²SCAN, VASP also ran the states that are stable or nearly so in a larger supercell, of 252 atoms whose images lie 14.5 Å apart, but not every run there finished and came to rest. So they all keep the first cell's energies.", "Only the nearest neighbours are listed, so longer bonds may be left out.", "Every value leaves out spin–orbit coupling, which in r²SCAN hardly changes the host's gap. It is strong in the 5d shell of Au, so any level or spin that involves that shell is less sure.", "The host was relaxed with its symmetry kept. On a coarser k-mesh that both codes took, VASP's gap with the supercell's PAW files differs from our DFT code's in HSE06 by −0.108 eV (−1.5%), and in DD-RSH-CAM by −0.195 eV (−2.2%). The conduction-band bottom is set by our DFT code's gap, so depths below it from VASP's cells would change by as much against VASP's own.", "DD-RSH-CAM's share of exact exchange comes from the electronic permittivity in r²SCAN, and wasn't made self-consistent. Fitted to the screening in the random-phase approximation on r²SCAN's bands, its inverse range is 1.49 Å⁻¹.", "The search can still miss a lower structure. In 91 settled defects of a random sample, twelve further random starting structures at each charge that they held lowered the least energy at some Fermi level by over 0.1 eV in 11, in r²SCAN's first supercell. The median of those falls was 0.4 eV (17% of the gap), and the largest 1.9 eV. Counting unstable charges too, 27 of 424 states fell by over 0.1 eV. This record's values include no such further random structures.", "To scale any error here, 0.1 eV is 1.4% of this crystal's gap in HSE06. The tests and other runs of ours that the methods' notes cite mostly used earlier builds of the programs."], "on r²SCAN": ["Aligned by the mean electrostatic potential, HSE06's valence-band top lies 0.82 eV below r²SCAN's, and its conduction-band bottom 0.48 eV above r²SCAN's, whose gap is 5.95 eV with the supercell's settings. Unless it is said below, a deep level stays put while those edges move, so its depth changes by that edge's shift.", "The level (+3/+1) takes more than one electron at once (negative U), and there the charge +2 lies 0.22 eV higher.", "At a charge of −1, it has 6 O at 2.05 to 2.49 Å, where Hf had 8 O at 2.12 to 2.26 Å (of which 2 O are now 2.61 Å away). At a charge of −2, with one unpaired electron and 65% of the atoms' spin on one Au, it has 8 O at 2.18 to 2.58 Å, where Hf had 8 O at 2.12 to 2.26 Å. At a charge of 0, with one unpaired electron and 79% of the atoms' spin on one Au and two O, it has 6 O at 2.02 to 2.21 Å, where Hf had 8 O at 2.12 to 2.26 Å (of which 2 O are now 2.75 Å away), and lies 0.3 Å off the site. At a charge of +1, it has 6 O at 2.02 to 2.17 Å, where Hf had 8 O at 2.12 to 2.26 Å (of which 2 O are now 2.81 Å away), and lies 0.4 Å off the site. At a charge of −3, it has 8 O at 2.27 to 2.62 Å, where Hf had 8 O at 2.12 to 2.26 Å.", "At a charge of −1 the defect can capture an electron from the conduction-band bottom, which frees 4.35 eV. The atoms then move, by 1.9 amu^½ Å in mass-weighted distance, and give 1.04 eV to phonons, so the emission peaks at 3.31 eV. Of that relaxation, 0.38 eV is the correction for the cell's size, mostly for the ions' polarisation beyond it. The motion and its forces are only those within the cell. By the forces that set off that motion, the phonons' mean energy is 87 meV, and so the Huang–Rhys factor is 12. That makes the band 0.71 eV wide at half its height in the cold, and 0.73 eV at 300 K. The two states' parabolas cross 2.6 eV up, which is the classical barrier to capture without light. Any error in HSE06's gap passes into these energies. Stiff modes rule the phonons' mean energy, so the Huang–Rhys factor is a lower bound. This isn't the light of a transition within Au's own d or f shells, which wasn't calculated. The electron is taken from its band's edge, though by this method it first traps itself in this crystal, by 0.55 eV, which would lower the zero-phonon line by as much. In our tests of an earlier version of this method in GaN, emission peaks were 0.15 to 0.9 eV too low, or 4 to 26% of its gap.", "At a charge of +1 at least one starting structure didn't settle, or moved atoms too far out for this cell, and is left out. Where Au has a partly filled d or f shell, its levels are less sure, since r²SCAN misplaces such a shell. That near the valence-band top, and at so high a charge, (+3/+1) may not lie in the gap at all, given the error of the correction for the cell's size.", "O₂ is taken as no richer than at 1000 K and 1 bar, and all else is at 0 K. With the Fermi level less than 2.10 eV below the conduction-band bottom its energy is below zero, so it would form until it had pushed the Fermi level back.", "The level (+3/+1) lies inside r²SCAN's own valence band, and would leave the gap if it moved with that edge to HSE06's. By this method, the last hole at a charge of +3 is bound hardly more deeply, if at all, than one that traps itself in the perfect crystal, which gains 0.36 eV with its self-interaction avoided. So it may belong or pass to the host, and that charge may not be stable. Its structure at a charge of +3 isn't described here, and may differ by bonds that are broken or made. HSE06 often makes so wide a gap too narrow, by a few tenths of an eV or, in the widest, by over 2 eV, so levels may lie further from one edge or both than is given, and one just inside the true gap may be missed. The edges' error also passes into the formation energies of charged states, and of those with a shallow or localised carrier.", "The search didn't go past a charge of +3, at which two O are bonded to each other. Such a state can often take a further hole, so a higher charge may be stable.", "At a charge of +3, some of the holes are in a bond between the host's own O atoms. In r²SCAN the lowest such bond that we found in the perfect crystal, calculated likewise, has its own level (+2/0) 0.18 eV below the valence-band top. To move two of the defect's holes into one far away would cost 0.60 eV at +3 (by that bond's energy in the first supercell).", "The chemical potentials rest on energies at 0 K in r²SCAN, by our DFT code, of the elements, the host and any competing phases, each relaxed within its symmetry and searched for lower magnetic states in small cells. Those phases were picked from lists of known and predicted crystals by earlier calculations and learned potentials' estimates, so one may have been missed. Unmeasured cells that seem to be only the host with a little of the guest weren't counted."], "on HSE06": ["Our DFT code then relaxed the perfect cell and seven of the defect's structures in HSE06, on the same lattice. The perfect cell's atoms moved by up to 0.01 Å, which gained 0.07 eV, and the defect's structures were given the same moves beforehand. The valence-band top and the gap of 7.24 eV are HSE06's by our DFT code for the crystal's own cell, whose atoms were relaxed likewise, but on a k-mesh and with its symmetry kept. That hardly changed the gap.", "At each structure's end our DFT code searched for a lower electronic state, with the net spin free. The atoms were held in that search, so it can miss a state that is lower only once they have moved. For the states that count it found none more than 0.03 eV lower.", "As the Fermi level rises through the gap, the defect's charge goes from +3 to +2, then +1, then 0, then −1, then −2, then −3. (+3/+2) lies 0.20 eV above the valence-band top and 7.05 eV below the conduction-band bottom. (+2/+1) lies 0.53 eV above the valence-band top and 6.71 eV below the conduction-band bottom. (+1/0) lies 0.70 eV above the valence-band top and 6.55 eV below the conduction-band bottom. (0/−1) lies 1.62 eV above the valence-band top and 5.62 eV below the conduction-band bottom. (−1/−2) lies 2.80 eV above the valence-band top and 4.45 eV below the conduction-band bottom. (−2/−3) lies 4.89 eV above the valence-band top and 2.36 eV below the conduction-band bottom.", "Counting from the valence-band top, the study from r²SCAN's energies, in the same gap, has (+3/+1) at 0.16 eV; (+1/0) at 0.89 eV; (0/−1) at 1.81 eV; (−1/−2) at 2.89 eV; (−2/−3) at 4.91 eV.", "At a charge of −1, it has 4 O at 2.02 to 2.11 Å, where Hf had 8 O at 2.12 to 2.26 Å (of which 4 O are now 2.47 to 2.62 Å away). At a charge of 0, with one unpaired electron and 80% of the atoms' spin on one Au and two O, it has 6 O at 2.00 to 2.20 Å, where Hf had 8 O at 2.12 to 2.26 Å (of which 2 O are now 2.77 Å away), and lies 0.4 Å off the site. At a charge of −2, with one unpaired electron and 66% of the atoms' spin on one Au, it has 8 O at 2.17 to 2.56 Å, where Hf had 8 O at 2.12 to 2.26 Å. At a charge of +1, it has 6 O at 1.97 to 2.14 Å, where Hf had 8 O at 2.12 to 2.26 Å (of which 2 O are now 2.84 Å away), and lies 0.4 Å off the site. At a charge of −3, it has 8 O at 2.27 to 2.60 Å, where Hf had 8 O at 2.12 to 2.26 Å.", "The defect's own relaxation in HSE06 gained 0.16 eV at +3, 0.10 eV at +2, 0.14 eV at +1, 0.06 eV at 0, 0.05 eV at −1, 0.02 eV at −2 and 0.02 eV at −3.", "At a charge of −1 the defect can capture an electron from the conduction-band bottom, which frees 4.45 eV. The atoms then move, by 2.2 amu^½ Å in mass-weighted distance, and give 1.25 eV to phonons, so the emission peaks at 3.20 eV. Of that relaxation, 0.40 eV is the correction for the cell's size, mostly for the ions' polarisation beyond it. The motion and its forces are only those within the cell. By the forces that set off that motion, the phonons' mean energy is 89 meV, and so the Huang–Rhys factor is 14. That makes the band 0.78 eV wide at half its height in the cold, and 0.81 eV at 300 K. The two states' parabolas cross 2.1 eV up, which is the classical barrier to capture without light. Any error in HSE06's gap passes into these energies. Stiff modes rule the phonons' mean energy, so the Huang–Rhys factor is a lower bound. This isn't the light of a transition within Au's own d or f shells, which wasn't calculated. This hybrid's light, as it's calculated here, wasn't checked against measurement.", "At a charge of +1 at least one starting structure didn't settle, or moved atoms too far out for this cell, and is left out. Where Au has a partly filled d or f shell, its levels are less sure, since its starting structures and spins come from semilocal functionals, and a hybrid too can misplace such a shell. That near the valence-band top, and at so high a charge, (+3/+2) may not lie in the gap at all, given the error of the correction for the cell's size.", "The charge +1 is stable by only 0.08 eV, which is within this method's error, so it may not be stable at all. In the study in r²SCAN, the last hole at a charge of +3 and +2 is bound hardly more deeply, if at all, than one that traps itself in the perfect crystal, which gains 0.36 eV with its self-interaction avoided. So it may belong or pass to the host, and those charges may not be stable. HSE06 often makes so wide a gap too narrow, by a few tenths of an eV or, in the widest, by over 2 eV, so levels may lie further from one edge or both than is given, and one just inside the true gap may be missed.", "The search didn't go past a charge of +3, at which two O are bonded to each other. Such a state can often take a further hole, so a higher charge may be stable.", "The search can miss holes that are trapped on separate anions, and the hybrid was given a further start for them only where its notes say so, on one choice of atoms. So a state with several holes may lie lower than any here, by some tenths of an eV or more, which would move or add levels on the valence band's side.", "At a charge of +3 or +2, some of the holes are in a bond between the host's own O atoms. In HSE06 the lowest such bond that we found in the perfect crystal, calculated likewise, has its own level (+2/0) 0.07 eV below the valence-band top. To move two of the defect's holes into one far away would cost 0.80 eV at +3 (by that bond's energy in the first supercell) and 1.30 eV at +2 (by that bond's energy in the first supercell)."], "on DD-RSH-CAM": ["Our DFT code then relaxed the perfect cell and seven of the defect's structures in DD-RSH-CAM, on the same lattice. The perfect cell's atoms moved by up to 0.01 Å, which gained 0.30 eV, and the defect's structures were given the same moves beforehand. The valence-band top and the gap of 8.89 eV are DD-RSH-CAM's by our DFT code for the crystal's own cell, whose atoms were relaxed likewise, but on a k-mesh and with its symmetry kept. That narrowed the gap by 0.03 eV. DD-RSH-CAM's share of exact exchange falls from 100% at short range to 27% at long range, which is the inverse of the crystal's electronic permittivity, and is half way between at 0.3 Å. Where a band edge is made of d levels whose shell isn't full, DD-RSH-CAM's gap can be far too wide: by 1 to 3 eV in the monoxides from MnO to NiO (Liu et al., 2020, J. Phys.: Condens. Matter 32, 015502). In our tests it is 0.7 eV too wide in TiO₂, whose shell is empty, and in LiCoO₂, whose cobalt has no moment, it is 6.5 eV where HSE06 gives 4.2.", "At each structure's end our DFT code searched for a lower electronic state, with the net spin free. The atoms were held in that search, so it can miss a state that is lower only once they have moved. For the states that count it found none more than 0.03 eV lower.", "As the Fermi level rises through the gap, the defect's charge goes from +3 to +2, then 0, then −1, then −2, then −3. (+3/+2) lies 0.86 eV above the valence-band top and 8.03 eV below the conduction-band bottom. (+2/0) lies 1.74 eV above the valence-band top and 7.15 eV below the conduction-band bottom. It takes more than one electron at once (negative U), and there the charge +1 lies 0.40 eV higher. (0/−1) lies 2.48 eV above the valence-band top and 6.42 eV below the conduction-band bottom. (−1/−2) lies 3.30 eV above the valence-band top and 5.59 eV below the conduction-band bottom. (−2/−3) lies 5.69 eV above the valence-band top and 3.20 eV below the conduction-band bottom.", "Counting from the valence-band top, the study from r²SCAN's energies, in HSE06's gap of 7.2 eV, has (+3/+1) at 0.16 eV; (+1/0) at 0.89 eV; (0/−1) at 1.81 eV; (−1/−2) at 2.89 eV; (−2/−3) at 4.91 eV. That puts (+3/+1) 7.09 eV, (+1/0) 6.35 eV, (0/−1) 5.44 eV, (−1/−2) 4.35 eV and (−2/−3) 2.33 eV below HSE06's conduction-band bottom.", "At a charge of −1, it has 6 O at 2.02 to 2.45 Å, where Hf had 8 O at 2.13 to 2.26 Å (of which 2 O are now 2.64 Å away). At a charge of 0, with one unpaired electron and 87% of the atoms' spin on one Au and two O, it has 6 O at 1.99 to 2.23 Å, where Hf had 8 O at 2.13 to 2.26 Å (of which 2 O are now 2.78 Å away), and lies 0.4 Å off the site. At a charge of −2, with one unpaired electron and 69% of the atoms' spin on one Au, it has 8 O at 2.19 to 2.55 Å, where Hf had 8 O at 2.13 to 2.26 Å. At a charge of −3, it has 8 O at 2.30 to 2.59 Å, where Hf had 8 O at 2.13 to 2.26 Å. At a charge of +2, with one unpaired electron and 80% of the atoms' spin on one O and one Au, it has 6 O at 1.99 to 2.41 Å, where Hf had 8 O at 2.13 to 2.26 Å (of which 2 O are now 2.80 to 2.85 Å away), and lies 0.5 Å off the site, and one O atom has moved 1.0 Å off its site, and two O have formed a bond of 1.43 Å.", "The defect's own relaxation in DD-RSH-CAM gained 0.34 eV at +3, 0.20 eV at +2, 0.26 eV at +1, 0.10 eV at 0, 0.06 eV at −1, 0.02 eV at −2 and 0.03 eV at −3.", "At a charge of −1 the defect can capture an electron from the conduction-band bottom, which frees 5.59 eV. The atoms then move, by 2.5 amu^½ Å in mass-weighted distance, and give 1.33 eV to phonons, so the emission peaks at 4.26 eV. Of that relaxation, 0.41 eV is the correction for the cell's size, mostly for the ions' polarisation beyond it. The motion and its forces are only those within the cell. By the forces that set off that motion, the phonons' mean energy is 89 meV, and so the Huang–Rhys factor is 15. That makes the band 0.81 eV wide at half its height in the cold, and 0.83 eV at 300 K. The two states' parabolas cross 3.4 eV up, which is the classical barrier to capture without light. Any error in DD-RSH-CAM's gap passes into these energies. Stiff modes rule the phonons' mean energy, so the Huang–Rhys factor is a lower bound. This isn't the light of a transition within Au's own d or f shells, which wasn't calculated. This hybrid's light, as it's calculated here, wasn't checked against measurement.", "At a charge of +1 at least one starting structure didn't settle, or moved atoms too far out for this cell, and is left out. Where Au has a partly filled d or f shell, its levels are less sure, since its starting structures and spins come from semilocal functionals, and a hybrid too can misplace such a shell.", "In the study in r²SCAN, the last hole at a charge of +3 and +2 is bound hardly more deeply, if at all, than one that traps itself in the perfect crystal, which gains 0.36 eV with its self-interaction avoided. So it may belong or pass to the host, and those charges may not be stable.", "The search can miss holes that are trapped on separate anions, and the hybrid was given a further start for them only where its notes say so, on one choice of atoms. So a state with several holes may lie lower than any here, by some tenths of an eV or more, which would move or add levels on the valence band's side.", "At a charge of +3 or +2, some of the holes are in a bond between the host's own O atoms. In DD-RSH-CAM the lowest such bond that we found in the perfect crystal, calculated likewise, has its own level (+2/0) 0.98 eV above the valence-band top. To move two of the defect's holes into one far away would cost 0.95 eV at +3 (by that bond's energy in the first supercell) and 1.44 eV at +2 (by that bond's energy in the first supercell).", "No charge more positive than +3 was calculated, though it may reach one, so a level may be missing, and the formation energy too high."]}, "run_times": ["HSE06 single point, with a search for lower states, in our DFT code, 2 runs (96 atoms): 658 to 661 s each on 8 vCPUs (AMD EPYC, Intel Xeon).", "HSE06 relaxation, with a search for lower states, in our DFT code, 8 runs (96 atoms): 410 to 2,265 s each on 8 vCPUs (AMD EPYC, Intel Xeon).", "HSE06 band edges of the host in our DFT code (12 atoms): 18 s on 16 vCPUs (AMD EPYC).", "HSE06 relaxation of the host's own cell in our DFT code (12 atoms): 39 s on 8 vCPUs (AMD EPYC).", "HSE06 band edges of the host in our DFT code (12 atoms): 88 s on 8 vCPUs (Intel Xeon).", "DD-RSH-CAM single point, with a search for lower states, in our DFT code, 2 runs (96 atoms): 839 to 1,146 s each on 8 vCPUs (AMD EPYC).", "DD-RSH-CAM relaxation, with a search for lower states, in our DFT code, 8 runs (96 atoms): 620 to 5,653 s each on 8 vCPUs (AMD EPYC, Intel Xeon).", "DD-RSH-CAM band edges of the host in our DFT code (12 atoms): 33 s on 16 vCPUs (AMD EPYC).", "DD-RSH-CAM relaxation of the host's own cell in our DFT code (12 atoms): 637 s on 8 vCPUs (Intel Xeon).", "DD-RSH-CAM band edges of the host in our DFT code (12 atoms): 148 s on 8 vCPUs (Intel Xeon).", "HSE06 single point of a reference in our DFT code, 2 runs (1 to 2 atoms): 15 to 61 s each on 8 vCPUs (AMD EPYC).", "r²SCAN single point, with a search for lower states, in our DFT code, 7 runs (96 atoms): 58 to 496 s each on 8 vCPUs (AMD EPYC, Intel Xeon).", "r²SCAN single point of a reference in our DFT code, 2 runs (1 to 2 atoms): 7 s each on 8 vCPUs (AMD EPYC, Intel Xeon).", "G₀W₀ of the host in our DFT code (12 atoms): 10 s on 16 vCPUs (AMD EPYC).", "G₀W₀ of a doped supercell in our DFT code, 4 runs (96 atoms): 81 to 107 s each on 16 vCPUs (AMD EPYC)."]}